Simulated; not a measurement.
{"formula": "GdCu", "space_group": "Pm-3m", "property": "Bader charges", "method": {"name": "r²SCAN, with Bader's analysis of the density", "program": "our DFT code", "known_error": "In our tests on over 100 crystals, our DFT code's and VASP's mean charges of an element differed by 0.01 e in the median, and by about 0.3 e at most, in perchlorates, where our DFT code's match a calculation with all the electrons."}, "notes": ["A Bader charge is not an oxidation state: in a salt it's usually smaller, and in an alloy it also counts how the atoms share the space.", "Our own script averages the atoms' charges, and gives any maximum of the density on a bond between two like atoms of a non-metal or metalloid to those atoms.", "Electrons between the atoms, as in an electride, count as an atom's unless the density has a maximum there.", "The remaining notes are on the crystal's structure and ground state.", "A real form can lie above another if it is made at high pressure or temperature. DFT can also misrank two forms, as r²SCAN puts rutile above anatase, and hcp Co above bcc.", "r²SCAN can choose the wrong magnetic order in a metal."], "caution": "The crystal's structure or ground state is in some doubt; see the notes after the results.", "structure": {"cell": {"a": 3.49}, "sites": [["Gd", "1a", 0, 0, 0], ["Cu", "1b", 0.5, 0.5, 0.5]], "relaxed_in": "r²SCAN", "starting_structure": "a measured one from the Crystallography Open Database"}, "values": {"mean_charges_e": {"Gd": 1.3, "Cu": -1.3}, "mean_basin_volumes_Å3": {"Gd": 19.2, "Cu": 23.3}}, "ground_state": {"method": "r²SCAN", "program": "our DFT code", "energy_above_hull_meV_per_atom": 22, "magnetic_order": "antiferromagnetic"}, "notes_on_the_results": {"notes": ["The remaining notes are on the crystal's structure and ground state.", "The crystal lies 22 meV per atom above another structure of this formula, one from our own calculations in space group Cmcm.", "In its magnetic order, a distortion strains the crystal by up to 0.3%, which is averaged out in the structure that is given."]}, "run_times": {"this_property": ["Our DFT code, r²SCAN single point with Bader charges (4 atoms, 2,560 k-points, spin-polarised): 56 s on 4 vCPUs (AMD EPYC)."]}}